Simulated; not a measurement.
{"formula": "AcFeHfO5", "space_group": "C2/c", "property": "magnetic ground state among collinear orders", "method": {"name": "r²SCAN+U (U = 2.5 eV on Fe)", "program": "dft", "known_error": "On oxides and halides with a U in our tests, it told rightly whether a magnet has a net moment or is an antiferromagnet in 158 of 184, missed measured ordered moments by 0.3 μB on average, and gave an order to 10 of 11 that really have none."}, "notes": ["The moments are spins alone, and a site's is that within a sphere whose radius is about 0.4 of its atom's shortest bond.", "A label such as O2 counts that element's sites, in the structure's order.", "The values with spin–orbit coupling rest on a further run, with no atom moved and the spins started along c. All the others leave it out.", "In our tests on oxides, the gap in r²SCAN with a U missed measured ones by 0.5 eV on average, and was about as often too wide as too narrow."], "caution": "Some of these results are doubtful; see the notes after them.", "structure": {"cell": {"a": 6.981, "b": 9.565, "c": 7.558, "beta": 112.05}, "sites": [["Fe", "4e", 0, 0.3169, 0.25], ["Ac", "4e", 0, 0.6687, 0.25], ["Hf", "4a", 0, 0, 0], ["O", "4e", 0, 0.9251, 0.25], ["O", "8f", 0.1043, 0.2035, 0.1019], ["O", "8f", 0.1873, 0.4423, 0.4199]], "relaxed_in": "r²SCAN+U (U = 2.5 eV on Fe)", "starting_structure": "a calculated one from the Alexandria database"}, "values": {"magnetic_order": "antiferromagnetic", "kind_of_order_is_decided_in_this_method": true, "net_moment_μB_per_formula_unit": 0.0, "site_moments_μB": {"Fe": [3.77, -3.77], "O2": [0.13, -0.13], "O3": [0.17, -0.17]}, "with_spin_orbit": {"sizes_of_spin_moments_μB": {"Fe": 3.77, "O": {"from": 0.0, "to": 0.17}}}, "without_it_on_the_same_k_points": {"sizes_of_spin_moments_μB": {"Fe": 3.77, "O": {"from": 0.0, "to": 0.17}}}, "list_of_orders": [{"order": "the ground state's order (spins opposed in none of the Fe–Fe pairs at 4.27 Å and all at 5.15 Å)", "energy_meV_per_magnetic_atom": -9.6}, {"order": "spins opposed in half of the Fe–Fe pairs at 4.27 Å and half at 5.15 Å", "energy_meV_per_magnetic_atom": -7.8}, {"order": "spins opposed in half of the Fe–Fe pairs at 4.27 Å and none at 5.15 Å", "energy_meV_per_magnetic_atom": -7.7}, {"order": "spins opposed in all of the Fe–Fe pairs at 4.27 Å and none at 5.15 Å", "energy_meV_per_magnetic_atom": -6.2}, {"order": "parallel spins", "energy_meV_per_magnetic_atom": 0}]}, "ground_state": {"method": "r²SCAN+U", "program": "dft", "energy_above_hull_meV_per_atom": 55}, "notes_on_the_results": {"notes": ["By their coarse meshes of k-points, the list's energies can be several meV off.", "Spins are parallel out to 4.27 Å, and opposed in all of the Fe–Fe pairs at 5.15 Å and in all at 5.92 Å. The spins form alternating (1 0 −1) layers, 3.0 Å apart.", "This is the lowest state found from 11 collinear starts. The list's distances and energies, per Fe, are from rougher runs with fewer k-points, on the structure relaxed from parallel spins. With the full k-points, and relaxed only where that promised a gain, this state lies 9.5 meV per Fe below parallel spins. Relaxing this order promised next to no gain, so its structure is the one to which the parallel start relaxed. The list leaves out further states, from −5.5 up."]}}